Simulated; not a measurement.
{"formula": "YTaO4", "space_group": "I4_1/a", "property": "infrared spectrum", "method": {"name": "r²SCAN, from the harmonic vibrations at Γ and the Born charges", "program": "dft", "known_error": "In our tests of r²SCAN on 200 measured infrared and Raman lines of 41 crystals, half of the frequencies were within 1.6% and nine in ten within 7%, soft ones worst, but no intensity was compared with a measurement."}, "notes": ["By symmetry, the optical modes are 3Ag + 5Bg + 5Eg, seen in Raman spectra alone; 4Au + 4Eu, seen in infrared spectra alone; and 3Bu, seen in neither.", "Only a few kinds of bond are examined in naming a mode's motion, so it may also stretch others.", "The lines are at their harmonic, transverse frequencies. Stability away from Γ wasn't calculated. Intensities are areas, averaged over directions and for a mole of the formula as it's written. A relative one has the largest as 100, and is null where symmetry forbids the line. Brackets give the direction of the field that is absorbed. Only the main shares of the kinetic energy are given.", "The values leave out spin–orbit coupling.", "The remaining notes are on the crystal's structure and ground state.", "In a wide-gap oxide of Ti, V, Nb, Ta, Mo or W, the gap in r²SCAN is typically 0 to 15% below the measured edge of absorption, by our tests."], "caution": "The crystal's structure or ground state is in some doubt; see the notes after the results.", "values": {"infrared_active_lines": 8, "strongest_line_cm-1": 642, "its_intensity_km_per_mol": 2475, "total_intensity_km_per_mol": 5716, "highest_polar_longitudinal_frequency_cm-1": 813, "lines": [{"frequency_cm-1": 80, "symmetry": "Bg", "relative_intensity": null, "raman_active": true, "kinetic_energy": "Ta 79%, O 16%", "motion": "shifts TaO₄ groups"}, {"frequency_cm-1": 117, "symmetry": "Eu (⊥ c)", "relative_intensity": 14, "raman_active": false, "kinetic_energy": "O 85%", "motion": "bends TaO₄ groups"}, {"frequency_cm-1": 123, "symmetry": "Au (∥ c)", "relative_intensity": 1, "raman_active": false, "kinetic_energy": "O 37%, Ta 33%, Y 30%", "motion": "bends TaO₄ groups"}, {"frequency_cm-1": 128, "symmetry": "Eg", "relative_intensity": null, "raman_active": true, "kinetic_energy": "Ta 74%, Y 16%", "motion": "shifts TaO₄ groups"}, {"frequency_cm-1": 191, "symmetry": "Eg", "relative_intensity": null, "raman_active": true, "kinetic_energy": "Y 82%"}, {"frequency_cm-1": 209, "symmetry": "Eu (⊥ c)", "relative_intensity": 22, "raman_active": false, "kinetic_energy": "Y 70%, Ta 18%"}, {"frequency_cm-1": 218, "symmetry": "Bg", "relative_intensity": null, "raman_active": true, "kinetic_energy": "Y 91%"}, {"frequency_cm-1": 218, "symmetry": "Au (∥ c)", "relative_intensity": 19, "raman_active": false, "kinetic_energy": "O 56%, Y 42%"}, {"frequency_cm-1": 240, "symmetry": "Ag", "relative_intensity": null, "raman_active": true, "kinetic_energy": "O 100%", "motion": "turns TaO₄ groups"}, {"frequency_cm-1": 276, "symmetry": "Bu", "relative_intensity": null, "raman_active": false, "kinetic_energy": "O 100%", "motion": "turns TaO₄ groups"}, {"frequency_cm-1": 324, "symmetry": "Ag", "relative_intensity": null, "raman_active": true, "kinetic_energy": "O 100%", "motion": "bends TaO₄ groups"}, {"frequency_cm-1": 339, "symmetry": "Bg", "relative_intensity": null, "raman_active": true, "kinetic_energy": "O 88%", "motion": "bends TaO₄ groups"}, {"frequency_cm-1": 350, "symmetry": "Eg", "relative_intensity": null, "raman_active": true, "kinetic_energy": "O 92%", "motion": "turns TaO₄ groups"}, {"frequency_cm-1": 351, "symmetry": "Eu (⊥ c)", "relative_intensity": 26, "raman_active": false, "kinetic_energy": "O 95%", "motion": "turns TaO₄ groups"}, {"frequency_cm-1": 437, "symmetry": "Eg", "relative_intensity": null, "raman_active": true, "kinetic_energy": "O 99%", "motion": "bends TaO₄ groups"}, {"frequency_cm-1": 452, "symmetry": "Bg", "relative_intensity": null, "raman_active": true, "kinetic_energy": "O 99%", "motion": "bends TaO₄ groups"}, {"frequency_cm-1": 461, "symmetry": "Au (∥ c)", "relative_intensity": 17, "raman_active": false, "kinetic_energy": "O 95%", "motion": "bends TaO₄ groups"}, {"frequency_cm-1": 539, "symmetry": "Bu", "relative_intensity": null, "raman_active": false, "kinetic_energy": "O 100%", "motion": "bends TaO₄ groups"}, {"frequency_cm-1": 642, "symmetry": "Eu (⊥ c)", "relative_intensity": 100, "raman_active": false, "kinetic_energy": "O 88%", "motion": "stretches Ta–O antisymmetrically"}, {"frequency_cm-1": 655, "symmetry": "Au (∥ c)", "relative_intensity": 32, "raman_active": false, "kinetic_energy": "O 94%", "motion": "stretches Ta–O antisymmetrically"}, {"frequency_cm-1": 701, "symmetry": "Eg", "relative_intensity": null, "raman_active": true, "kinetic_energy": "O 92%", "motion": "stretches Ta–O antisymmetrically"}, {"frequency_cm-1": 718, "symmetry": "Bg", "relative_intensity": null, "raman_active": true, "kinetic_energy": "O 90%", "motion": "stretches Ta–O antisymmetrically"}, {"frequency_cm-1": 816, "symmetry": "Ag", "relative_intensity": null, "raman_active": true, "kinetic_energy": "O 100%", "motion": "stretches Ta–O symmetrically"}, {"frequency_cm-1": 818, "symmetry": "Bu", "relative_intensity": null, "raman_active": false, "kinetic_energy": "O 100%", "motion": "stretches Ta–O symmetrically"}]}, "structure": {"origin_choice": 2, "cell": {"a": 5.198, "c": 10.96}, "sites": [["Y", "4a", 0, 0.25, 0.125], ["Ta", "4b", 0, 0.25, 0.625], ["O", "16f", 0.1793, 0.0015, 0.7156]], "relaxed_in": "r²SCAN", "starting_structure": "a guess, made by putting other elements into another crystal's structure, and relaxing or resizing it with learned potentials"}, "ground_state": {"method": "r²SCAN", "program": "dft", "energy_above_hull_meV_per_atom": 15, "magnetic_order": "none"}, "notes_on_the_results": {"notes": ["The Born charges, as means over directions and each element's atoms, are 4.19 for Y, 5.24 for Ta and −2.36 for O. A line's dipole needn't follow from the mean Born charges, since their principal values run from −3.66 to −1.58 for O.", "The remaining notes are on the crystal's structure and ground state.", "The crystal lies 15 meV per atom above another structure of this formula, a measured one (COD 1535553) in space group P2/c."]}, "run_times": {"this_property": ["r²SCAN DFPT Γ-point phonons, permittivity and Born charges with their ground state (12 atoms, 75 k-points, further k-points of its own for the field's response): 15 s on 16 vCPUs (AMD EPYC)."]}}